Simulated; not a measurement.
{"formula": "Li2Cu2O(SO4)2", "space_group": "P4_2/m", "property": "relaxed structure and formation energy", "method": {"name": "r²SCAN+U (U = 3 eV on Cu)", "program": "dft", "known_error": "On oxides, oxysalts and halides of mono- and divalent Cu in our tests, each left out of the fit of its elements' energies, it missed measured formation enthalpies by 0.02 eV per atom on average. Its competing phases and elements may have used one too. Put on one zero, their energies agreed within 0.13 meV per atom in nine of ten, but about one magnetic run in fifty ended in another state."}, "notes": ["A learned potential took the relaxation's first steps, and DFT finished it. No distortion of lower symmetry was looked for, except any that an order of spins or orbitals brings, so the crystal may be unstable against one.", "The hull is built from a list of measured and predicted phases of these elements, in the same method. Most of those were relaxed by a learned potential and then loosely by DFT, which in a few left the potential's cell as it was.", "The energies of the metals with a U, and of O₂, F₂ and Cl₂, each have a shift that is fitted to measured formation enthalpies.", "A label such as Li1 counts that element's sites, in the structure's order.", "The formation energy is relative to bcc Li, Cu's fitted energy, orthorhombic S₈ and O₂'s fitted energy.", "Our list of phases has no other structure of this formula, so none was compared.", "Its gap is called direct or indirect in the zone of the magnetic cell, which is twice as large as the crystal's primitive cell and folds its bands.", "In our tests on ten oxides and oxychlorides of divalent Cu, the gap in r²SCAN with a U missed measured ones by 0.4 eV on average, and was from 1.0 too narrow to 0.4 too wide.", "r²SCAN+U can choose the wrong magnetic order, or give one to a crystal that really has none."], "caution": "Some of these results are doubtful; see the notes after them.", "values": {"formation_energy_eV_per_atom": -1.631, "energy_above_hull_meV_per_atom": 2, "band_gap_eV": 2.08, "gap_is_direct": false, "least_direct_gap_eV": 2.09, "density_g_per_cm3": 3.3, "volume_Å3_per_atom": 11.72, "magnetic_order": "antiferromagnetic", "kind_of_order_is_decided_in_this_method": true, "net_moment_μB_per_formula_unit": 0.0, "dimensions_of_bonding": 3, "is_polar": false, "nearest_neighbours_Å": {"S–O": 1.46, "Li–O": 1.9, "Cu–O": 1.93}, "neighbours": {"Li1": "6 O (2 at 2.10 and 4 at 2.17 Å) [LiO₆ octahedron, angles 76 to 104°]", "Li2": "4 O at 1.90 Å [LiO₄ tetrahedron, angles 96 to 117°]", "Cu": "5 O (2 at 1.93, 2 at 2.00 and 1 at 2.31 Å) [distorted CuO₅ square pyramid]", "S": "4 O (1 at 1.46, 1 at 1.47 and 2 at 1.49 Å)", "O1": "4 Cu at 1.93 Å", "O2": "1 S at 1.47 Å and 2 Li at 1.90 Å", "O3": "1 S at 1.46 Å, 1 Li at 2.10 Å and 1 Cu at 2.31 Å", "O4": "1 S at 1.49 Å, 1 Cu at 2.00 Å and 1 Li at 2.17 Å"}, "shortest_distances_of_other_pairs_Å": {"Li–Li": 2.55, "Li–Cu": 2.85, "Cu–Cu": 2.9}, "lowest_mixture_of_other_formulas": [{"formula": "Li2SO4", "space_group": "P2_1/c", "share_of_atoms": 0.467, "formation_energy_eV_per_atom": -2.128, "structure_is_from": "the Materials Project"}, {"formula": "CuSO4", "space_group": "Pnma", "share_of_atoms": 0.4, "formation_energy_eV_per_atom": -1.33, "structure_is_from": "the Materials Project"}, {"formula": "CuO", "space_group": "C2/c", "share_of_atoms": 0.133, "formation_energy_eV_per_atom": -0.813, "structure_is_from": "the Materials Project"}], "energy_above_that_mixture_meV_per_atom": 2}, "structure": {"cell": {"a": 8.305, "c": 5.097}, "sites": [["Li", "2c", 0, 0.5, 0], ["Li", "2e", 0, 0, 0.25], ["Cu", "4j", 0.3375, 0.437, 0], ["S", "4j", 0.2756, 0.8218, 0], ["O", "2f", 0.5, 0.5, 0.25], ["O", "4j", 0.1659, 0.9612, 0], ["O", "4j", 0.1865, 0.67, 0], ["O", "8k", 0.1675, 0.3797, 0.2623]], "relaxed_in": "r²SCAN+U (U = 3 eV on Cu)", "before_relaxation": {"source": "a calculated one from the Materials Cloud three-dimensional crystals database, as copied in the data set Massive Atomic Diversity", "space_group": "P4_2/m", "cell": {"a": 8.338, "c": 5.069}, "sites": [["Li", "2c", 0, 0.5, 0], ["Li", "2e", 0, 0, 0.25], ["Cu", "4j", 0.3368, 0.4369, 0], ["S", "4j", 0.2741, 0.8193, 0], ["O", "2f", 0.5, 0.5, 0.25], ["O", "4j", 0.165, 0.9597, 0], ["O", "4j", 0.1842, 0.6678, 0], ["O", "8k", 0.1699, 0.3793, 0.2603]]}}, "notes_on_the_results": {"notes": ["The relaxed crystal is itself among the listed phases, one from OQMD.", "Occupations of the d shells' natural orbitals, out of 1 for each spin, with U = 3 eV on Cu: Cu, majority 1.00 × 3, 0.99 × 2 and minority 1.00 × 3, 0.98, 0.33.", "The electrons with a U may settle in several states, and this is the lowest that a search found in this cell."]}, "run_times": {"relaxation_and_ground_state": ["The learned potential PET-MAD, first guess at the structure, which DFT may not use (30 atoms): 14 s on 4 vCPUs (AMD EPYC).", "r²SCAN+U single point, 5 runs (30 atoms): from 10 s (24 k-points, light settings) to 24 s (24 k-points, spin-polarised) on 4 vCPUs (AMD EPYC), summing to 95 s.", "r²SCAN+U single point, 14 runs (spin-polarised): from 9 s (30 atoms, 24 k-points, light settings) to 38 s (60 atoms, 4×4×4 k-mesh) on 16 vCPUs (AMD EPYC), summing to 3.8 min.", "r²SCAN+U search for the lowest filling of the orbitals, 2 runs (spin-polarised, light settings): 37 s (60 atoms, 4 k-points) and 73 s (30 atoms, 8 k-points) on 4 vCPUs (AMD EPYC).", "r²SCAN+U relaxation (30 atoms, 24 k-points, spin-polarised, 7 steps): 24 s on 16 vCPUs (AMD EPYC).", "r²SCAN+U single point with band energies, 2 runs (60 atoms, 4×4×4 k-mesh, spin-polarised): 1.8 min (bands at 32 k-points) and 1.9 min (bands at 33 k-points) on 16 vCPUs (AMD EPYC).", "Together these used 2.3 vCPU-hours."]}}